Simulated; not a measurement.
{"formula": "NbV2Ga", "space_group": "P4/mmm", "property": "magnetic ordering temperature, exchange couplings and magnons", "method": {"name": "r²SCAN linear response, with a classical Monte Carlo", "program": "The DFT code and UppASD 6.0.2"}, "notes": ["The spins are turned slightly, with all the electrons free to relax, and the energy is mapped on E = −Σ J e·e over pairs of unit vectors, so a positive J favours parallel spins.", "The Curie–Weiss temperature is much rougher than an ordering temperature, and can have the wrong sign where couplings compete.", "A coupling's neighbours are the number of such pairs that an atom of its first site has, on average.", "The remaining notes are on the crystal's structure and ground state.", "r²SCAN can give a metal moments that are too large, or that the real one lacks, and can choose the wrong order.", "r²SCAN's large moments on V made several metals' volumes over 5% too large in our tests."], "caution": "Some of these results are doubtful; see the notes after them.", "structure": {"cell": {"a": 4.257, "c": 3.351}, "sites": [["Nb", "1a", 0, 0, 0], ["V", "2e", 0, 0.5, 0.5], ["Ga", "1c", 0.5, 0.5, 0]], "relaxed_in": "r²SCAN", "starting_structure": "a calculated one from the Alexandria database"}, "values": {"neel_temperature_K": 1770, "mean_field_temperature_K": 2190, "curie_weiss_temperature_K": -1260, "model_keeps_the_order": true, "magnon_bandwidth_meV": 767, "fastest_magnon_speed_km_per_s": 200, "mean_spins_with_what_they_induce_μB": {"V": 1.67}, "chief_couplings": [{"pair": "V–V", "distance_Å": 3.01, "neighbours": 4, "spins": "opposed", "J_meV": -59.1}, {"pair": "V–V", "distance_Å": 3.35, "neighbours": 2, "spins": "opposed", "J_meV": -30.6}, {"pair": "V–V", "distance_Å": 4.26, "neighbours": 2, "spins": "parallel", "J_meV": 20.1}, {"pair": "V–V", "distance_Å": 4.26, "neighbours": 2, "spins": "parallel", "J_meV": 13.8}, {"pair": "V–V", "distance_Å": 4.5, "neighbours": 8, "spins": "parallel", "J_meV": 13.4}, {"pair": "V–V", "distance_Å": 5.42, "neighbours": 4, "spins": "opposed", "J_meV": -31.5}, {"pair": "V–V", "distance_Å": 5.42, "neighbours": 4, "spins": "opposed", "J_meV": -14.0}, {"pair": "V–V", "distance_Å": 6.7, "neighbours": 2, "spins": "parallel", "J_meV": -8.0}, {"pair": "V–V", "distance_Å": 6.73, "neighbours": 8, "spins": "opposed", "J_meV": 2.5}]}, "ground_state": {"method": "r²SCAN", "program": "dft", "energy_above_hull_meV_per_atom": 30, "magnetic_order": "antiferromagnetic"}, "notes_on_the_results": {"notes": ["The state that began with all its spins parallel has lost its moments, and lies 107 meV per spin above this order in r²SCAN, which is far less than parallel spins do in the model. So its spins don't follow the model, and none of these values can be relied on.", "In this calculation it is a metal.", "All of one atom's couplings add up to: V +566 meV. In such a sum each counts as positive where it favours this order. The model fades them out between 12 and 24 Å, and each sum is of the faded ones, though the chief couplings are given whole. In the model, parallel spins lie 446 meV per spin above this order, with the structure held.", "In the model this order is stable against every small turn, so no spiral, canting or other order lies lower.", "The magnons are from linear spin-wave theory without anisotropy. The higher magnons would be broadened by the electrons' spin flips.", "The response is on a k-mesh of 864 points, with a smearing of 0.1 eV.", "A metal's distant couplings converge slowly. In our test on 142 metals of up to 16 atoms, by the force theorem, a k-mesh 1.5 times as fine, with the couplings faded out by 36 Å, changed the mean-field temperature by a median 1%. It changed those stiffnesses and magnon speeds that we would give as values by a median 3%, and one in ten by over 14%, and it reversed the order's stability against small turns in 9 of the metals."]}, "run_times": {"this_property": ["r²SCAN single point (8 atoms, 128 k-points, spin-polarised, light settings): 13 s on 4 vCPUs (Intel Xeon).", "r²SCAN single point with exchange couplings (8 atoms, 864 k-points, spin-polarised): 17 min on 4 vCPUs (Intel Xeon).", "UppASD, classical Heisenberg Monte Carlo temperature scan with the model's ground state and spin waves (4 spins and 3,804 couplings per cell, supercells of some thousands of spins): 5.7 min on 4 vCPUs (AMD EPYC).", "Together these used 91 vCPU-minutes."]}}